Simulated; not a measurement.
{"material": "amorphous SiO₂/largely crystalline HfO₂ with an oxide layer of 75% Pb and 25% Cs", "family": "dipole layers between amorphous silica and largely crystalline hafnia", "design": {"dopant": "Cs", "codopant": "Pb", "share": 75}, "added_cations_1e14_per_cm2": {"Cs": 1.81, "Pb": 5.44}, "method": "Learned potentials made this structure. NEP89 quenched the two films, and PET-MAD relaxed them, and then, with every mass set to 25 u, melted the middle of the stack at 5000 K, held it at 3200 K for 4.5 ps, cooled it to 1400 K in 9 ps and then to 100 K, and relaxed it. r²SCAN at 500 eV (PAW, Γ point, dipole correction) then relaxed it for up to 12 steps, towards 0.12 eV/Å. Atoms tagged 0 stayed where the potentials put them, and those tagged 2 moved as one body. The undoped stacks' and crystalline oxides' values were calculated beforehand in the DFT code, with the same PAW files. A threshold shift is the vacuum step of a blank, which is the same stack with a layer of HfO₂, less this stack's.", "check_against_measurements": "This method missed its check: for six elements, differences between mean shifts were 0.32 V off, where 0.25 was allowed and predicting no change gives 0.44. That supports a large change's direction, and not its size. The other quantities are unchecked. No measured shift was compared for Cs. No measured shift was compared for Pb.", "limits": "There is no silicon channel, gate metal or fixed charge, and the layer was put at the interface by hand. The potentials have no explicit long-range electrostatics. PET-MAD's energies favour large dipoles more than r²SCAN's do, so it probably exaggerates differences between layers. The slab's free faces can set its gap. The melt's height is fixed by an assumed volume for each oxide, which the added thickness mostly repeats.", "note": "This is one small glass. Its step scatters from glass to glass by 0.6 to 1.2 V, depending on the layer, so only the mean of many is a prediction. A state's shares are as the DFT code divides it among the atoms, and another division would give other shares.", "zero_of_the_shifts": "The blank only adds HfO₂ to HfO₂, which should shift nothing, yet its vacuum step lies 0.26 ± 0.05 V from that of the stack with no layer, for an unknown cause. So the zero of these shifts is unsure by about that much, and those from the blank were mostly more negative than the measured ones.", "threshold_shift_of_all_cells_V": {"mean": -1.32, "standard_error": 0.08, "cells": 127, "mean_from_the_stack_with_no_layer": -1.052}, "r2SCAN": {"vacuum_step_hafnia_less_silica_eV": -1.201, "slab_gap_eV": 3.634, "highest_filled_state_shares": {"O": 0.76, "Si": 0.01, "Hf": 0.03, "Pb": 0.21, "Cs": 0.0}, "lowest_empty_state_shares": {"O": 0.36, "Si": 0.01, "Hf": 0.05, "Pb": 0.53, "Cs": 0.03}, "threshold_shift_V": -0.227, "largest_force_left_eV_per_angstrom": 0.109, "dopants": {"Cs": {"effective_coordination_number": 5.11, "oxygen_bond_angstrom": 3.052, "share_of_its_oxygens_on_Si": 0.33, "share_of_its_oxygens_on_Hf": 0.67}, "Pb": {"effective_coordination_number": 3.9, "oxygen_bond_angstrom": 2.393, "share_of_its_oxygens_on_Si": 0.48, "share_of_its_oxygens_on_Hf": 0.57}}, "Si_O_Si_bridges": 45, "oxygens_on_one_Si": 6, "O_O_bonds": 0}, "structure_from_the_learned_potentials": {"cell_angstrom": [10.5, 10.5, 30.0], "elements": "O Si Si Si O O O Si O O O Si Si O Si O Si Si Si O Si O O Si O O O Si Si O O O O O Si O O Si O O Si O O O O Si O O Si O O O O Si O Si O O O Si Si O O Si O O O O O O O O O O O O O O O Hf O O O Hf O O O Hf O O Hf O Hf O O O O Hf O O O Hf O O Hf O O Hf Hf Hf O O O Hf O Hf O O O O O Hf Hf Hf Hf O O O Hf Hf O O Hf O O O Hf Hf Hf O Hf O O O O Pb Pb O Pb Cs O O Pb Cs O Pb O O Pb", "tags": "001111000001101110010001101001100011101001111100110101001111100011011110122121111112121212212111211222211221211221212212121221111222122211212221111111111111111", "positions_angstrom": [[3.377, 3.662, 5.962], [4.443, 4.417, 6.946], [7.283, 6.751, 9.093], [1.649, 2.415, 13.495], [7.84, 6.956, 12.905], [1.07, 5.855, 12.193], [4.053, 10.207, 8.41], [3.452, 9.07, 7.407], [10.32, 10.194, 5.775], [0.429, 7.787, 7.058], [9.6, 4.135, 7.273], [4.445, 8.22, 12.14], [4.601, 10.485, 9.926], [0.727, 4.237, 5.318], [4.23, 2.119, 11.793], [3.614, 0.985, 10.778], [1.999, 6.665, 11.127], [1.226, 7.245, 8.407], [0.24, 4.218, 8.392], [10.134, 5.753, 14.625], [5.361, 7.169, 6.89], [0.87, 9.965, 8.23], [9.397, 2.346, 5.284], [8.649, 9.284, 10.62], [0.869, 1.23, 9.971], [4.699, 8.564, 6.503], [5.608, 1.445, 12.387], [9.644, 3.925, 5.686], [10.428, 0.563, 8.905], [2.861, 7.736, 12.003], [9.116, 10.431, 9.568], [4.219, 6.012, 6.823], [7.773, 5.666, 7.917], [6.551, 6.678, 5.898], [0.858, 2.685, 10.622], [4.636, 3.496, 11.004], [10.279, 3.622, 9.823], [0.819, 9.331, 6.73], [4.553, 9.052, 13.504], [2.749, 7.837, 8.245], [1.814, 3.294, 6.164], [8.171, 8.035, 9.645], [3.232, 2.417, 13.024], [1.366, 1.206, 14.474], [5.325, 6.843, 12.159], [0.198, 5.015, 13.294], [6.019, 4.172, 6.553], [0.948, 5.666, 8.503], [6.827, 1.08, 11.328], [6.022, 0.845, 9.901], [9.992, 1.498, 7.652], [9.706, 8.958, 11.788], [1.41, 1.772, 5.754], [3.578, 4.219, 9.991], [2.364, 9.515, 6.279], [7.235, 5.285, 6.408], [9.467, 4.344, 12.467], [2.254, 3.389, 10.355], [1.079, 7.502, 10.048], [8.094, 3.492, 12.8], [6.782, 6.109, 12.027], [4.112, 3.984, 8.47], [5.928, 7.349, 8.418], [10.37, 1.303, 6.07], [7.036, 5.894, 10.43], [0.691, 2.306, 12.164], [1.483, 3.366, 7.762], [7.477, 10.084, 11.52], [4.758, 9.109, 10.786], [6.842, 4.581, 12.629], [3.14, 5.739, 10.377], [8.346, 4.826, 5.291], [7.186, 9.516, 19.494], [3.368, 5.329, 22.898], [10.366, 0.078, 22.895], [8.644, 1.671, 20.942], [6.866, 7.856, 22.708], [1.881, 8.936, 20.132], [3.618, 1.156, 18.902], [3.353, 7.6, 20.539], [7.06, 7.009, 18.752], [1.557, 1.466, 21.08], [5.162, 6.613, 21.101], [10.367, 3.855, 24.284], [1.536, 8.366, 17.012], [8.616, 2.561, 24.655], [1.977, 3.605, 19.64], [1.617, 1.191, 23.178], [5.431, 9.729, 17.361], [5.116, 7.813, 24.663], [3.368, 3.853, 24.281], [0.954, 5.36, 17.1], [5.119, 1.19, 23.178], [7.497, 4.441, 20.064], [3.159, 6.436, 18.965], [6.745, 1.621, 18.939], [3.366, 2.602, 22.694], [8.591, 0.558, 18.964], [5.157, 1.212, 21.078], [1.621, 5.001, 24.715], [3.367, 0.075, 22.892], [8.617, 6.447, 23.195], [1.616, 2.561, 24.648], [4.868, 3.661, 20.289], [1.415, 5.473, 19.051], [8.617, 10.258, 24.712], [10.368, 5.331, 22.902], [7.231, 8.572, 17.365], [10.366, 9.11, 24.29], [0.242, 7.212, 16.163], [10.174, 4.558, 19.94], [5.117, 2.56, 24.65], [10.36, 2.606, 22.697], [8.652, 5.631, 19.05], [5.118, 5.0, 24.713], [0.036, 8.083, 20.579], [10.358, 7.858, 22.709], [8.614, 7.814, 24.67], [8.284, 10.282, 17.168], [6.866, 2.604, 22.695], [0.213, 8.403, 14.489], [8.616, 1.194, 23.18], [6.639, 2.814, 20.612], [5.119, 6.442, 23.191], [6.868, 3.853, 24.283], [8.597, 7.031, 20.975], [4.833, 8.96, 20.214], [1.542, 6.549, 21.064], [5.292, 0.12, 19.18], [3.367, 9.109, 24.287], [6.869, 5.329, 22.9], [1.618, 10.256, 24.709], [0.016, 2.66, 20.469], [5.116, 10.256, 24.71], [1.614, 7.814, 24.662], [8.619, 5.002, 24.716], [6.68, 7.836, 20.588], [3.369, 2.384, 20.48], [6.867, 9.108, 24.289], [10.051, 1.935, 18.665], [1.617, 6.444, 23.192], [6.868, 0.076, 22.895], [3.365, 7.854, 22.706], [10.355, 6.937, 18.942], [9.885, 9.722, 19.71], [1.298, 9.722, 13.075], [1.457, 10.213, 18.259], [8.148, 3.031, 14.325], [10.142, 3.448, 16.361], [5.132, 4.853, 17.749], [6.192, 7.579, 15.948], [1.229, 3.916, 14.003], [4.185, 8.442, 15.694], [6.018, 1.449, 15.372], [8.523, 4.736, 17.293], [7.675, 5.746, 15.205], [8.82, 7.54, 16.511], [7.894, 2.276, 11.649], [8.546, 8.903, 13.766]]}, "structure_after_r2SCAN": {"cell_angstrom": [10.5, 10.5, 30.0], "elements": "O Si Si Si O O O Si O O O Si Si O Si O Si Si Si O Si O O Si O O O Si Si O O O O O Si O O Si O O Si O O O O Si O O Si O O O O Si O Si O O O Si Si O O Si O O O O O O O O O O O O O O O Hf O O O Hf O O O Hf O O Hf O Hf O O O O Hf O O O Hf O O Hf O O Hf Hf Hf O O O Hf O Hf O O O O O Hf Hf Hf Hf O O O Hf Hf O O Hf O O O Hf Hf Hf O Hf O O O O Pb Pb O Pb Cs O O Pb Cs O Pb O O Pb", "tags": "001111000001101110010001101001100011101001111100110101001111100011011110122121111112121212212111211222211221211221212212121221111222122211212221111111111111111", "positions_angstrom": [[3.377, 3.662, 5.962], [4.443, 4.417, 6.946], [7.288, 6.757, 9.074], [1.601, 2.416, 13.472], [7.77, 6.929, 12.836], [1.031, 5.88, 12.14], [4.053, 10.207, 8.41], [3.452, 9.07, 7.407], [10.32, 10.194, 5.775], [0.429, 7.787, 7.058], [9.6, 4.135, 7.273], [4.431, 8.222, 12.076], [4.585, 10.496, 9.911], [0.727, 4.237, 5.318], [4.201, 2.125, 11.777], [3.596, 0.988, 10.764], [1.979, 6.684, 11.098], [1.226, 7.245, 8.407], [0.24, 4.218, 8.392], [9.981, 5.756, 14.477], [5.361, 7.169, 6.89], [0.87, 9.965, 8.23], [9.397, 2.346, 5.284], [8.633, 9.289, 10.608], [0.89, 1.229, 9.947], [4.699, 8.564, 6.503], [5.604, 1.466, 12.33], [9.644, 3.925, 5.686], [10.428, 0.563, 8.905], [2.838, 7.754, 11.976], [9.116, 10.429, 9.558], [4.219, 6.012, 6.823], [7.773, 5.666, 7.917], [6.551, 6.678, 5.898], [0.846, 2.675, 10.608], [4.6, 3.515, 11.008], [10.266, 3.604, 9.807], [0.819, 9.331, 6.73], [4.582, 9.073, 13.419], [2.749, 7.837, 8.245], [1.814, 3.294, 6.164], [8.182, 8.028, 9.633], [3.199, 2.397, 13.019], [1.265, 1.253, 14.485], [5.27, 6.814, 12.077], [0.136, 5.022, 13.207], [6.019, 4.172, 6.553], [0.948, 5.666, 8.503], [6.803, 1.084, 11.255], [5.99, 0.865, 9.842], [9.992, 1.498, 7.652], [9.663, 8.981, 11.798], [1.41, 1.772, 5.754], [3.553, 4.229, 9.981], [2.364, 9.515, 6.279], [7.235, 5.285, 6.408], [9.444, 4.316, 12.348], [2.233, 3.4, 10.359], [1.053, 7.529, 10.031], [8.076, 3.465, 12.667], [6.729, 6.083, 11.956], [4.112, 3.984, 8.47], [5.928, 7.349, 8.418], [10.37, 1.303, 6.07], [7.019, 5.871, 10.377], [0.662, 2.265, 12.138], [1.483, 3.366, 7.762], [7.432, 10.087, 11.456], [4.751, 9.102, 10.728], [6.808, 4.537, 12.527], [3.11, 5.752, 10.345], [8.346, 4.826, 5.291], [6.626, 9.334, 19.143], [2.792, 5.141, 22.536], [9.791, -0.11, 22.533], [8.067, 1.471, 20.595], [6.291, 7.668, 22.346], [1.312, 8.783, 19.848], [3.057, 0.932, 18.526], [2.804, 7.44, 20.198], [6.562, 6.811, 18.42], [0.982, 1.26, 20.722], [4.608, 6.44, 20.754], [9.792, 3.667, 23.922], [1.261, 8.203, 16.905], [8.04, 2.373, 24.293], [1.408, 3.361, 19.286], [1.042, 1.004, 22.816], [4.921, 9.535, 16.979], [4.541, 7.626, 24.301], [2.792, 3.665, 23.918], [0.642, 5.211, 16.846], [4.543, 1.002, 22.816], [6.934, 4.208, 19.672], [2.67, 6.204, 18.698], [6.174, 1.431, 18.562], [2.79, 2.414, 22.332], [8.041, 0.387, 18.628], [4.585, 0.993, 20.707], [1.046, 4.813, 24.352], [2.792, -0.113, 22.53], [8.042, 6.259, 22.833], [1.041, 2.373, 24.286], [4.288, 3.443, 19.912], [0.931, 5.259, 18.799], [8.042, 10.07, 24.35], [9.792, 5.143, 22.54], [6.747, 8.381, 17.053], [9.791, 8.922, 23.928], [-0.097, 7.074, 16.116], [9.652, 4.4, 19.692], [4.542, 2.372, 24.288], [9.784, 2.418, 22.335], [8.138, 5.432, 18.772], [4.542, 4.812, 24.351], [-0.51, 7.906, 20.217], [9.783, 7.67, 22.347], [8.039, 7.627, 24.308], [7.757, 10.134, 16.826], [6.29, 2.416, 22.333], [-0.04, 8.421, 14.499], [8.041, 1.006, 22.818], [6.055, 2.608, 20.245], [4.544, 6.254, 22.829], [6.293, 3.665, 23.921], [8.047, 6.814, 20.625], [4.285, 8.762, 19.823], [0.987, 6.371, 20.715], [4.744, -0.082, 18.797], [2.792, 8.921, 23.925], [6.294, 5.141, 22.538], [1.043, 10.068, 24.347], [-0.551, 2.48, 20.133], [4.541, 10.068, 24.348], [1.039, 7.626, 24.3], [8.044, 4.814, 24.354], [6.12, 7.644, 20.231], [2.803, 2.155, 20.12], [6.292, 8.92, 23.927], [9.459, 1.792, 18.327], [1.042, 6.256, 22.83], [6.293, -0.112, 22.533], [2.79, 7.666, 22.344], [9.856, 6.765, 18.542], [9.292, 9.518, 19.365], [1.104, 9.662, 13.083], [0.964, 10.115, 17.961], [8.129, 2.946, 14.178], [9.824, 3.235, 16.063], [4.535, 4.67, 17.322], [5.736, 7.294, 15.723], [1.189, 3.944, 13.915], [3.778, 8.241, 15.378], [5.814, 1.399, 15.248], [8.201, 4.569, 17.01], [7.371, 5.628, 15.027], [8.404, 7.46, 16.214], [7.886, 2.272, 11.51], [8.356, 8.877, 13.788]]}, "run_times": ["melt and quench of 2 cells with the learned potential PET-MAD, 64 runs (159 atoms): 3,173 to 6,071 s each on 4 vCPUs (AMD EPYC).", "r²SCAN relaxation, 127 runs (159 atoms): 117 to 1,198 s each on 16 vCPUs (AMD EPYC, Intel Xeon).", "HSE06 single point, 4 runs (159 atoms): 474 to 796 s each on 16 vCPUs (AMD EPYC, Intel Xeon)."]}